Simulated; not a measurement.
{"series": "Exchange of hydroxide, oxide or water for HF, to give M(IV) with 4 × fluoride, at a net charge of −1", "what_changes": "the element M", "about": "These values are gathered from the members' own records, and the series may have further members that aren't given here. A pair of members is compared in the methods that have both. The methods disagree on it if two put it in opposite orders, each by more than any stated margin, and it's otherwise too close to tell if one is within that margin. Signs are counted likewise. A percentage is null where the mean size is within the margin. Agreement between methods doesn't show that they're right.", "quantities": [{"quantity": "log₁₀ K of exchange, with 12 outer waters", "methods_and_checks": ["Single points in def2-TZVPD and SMD water, with any CCSD(T) in a local approximation (DLPNO) and near its basis limit, on B3LYP-D4's structures and vibrations of the lowest forms that a learned potential proposed, at 25 °C. Any CCSD(T) has ωB97M-V's outer waters. All methods share their arrangements, which scatter by about 6 kJ/mol a solute, so small differences between members may be chance. We found too few measured constants of this sort to check it. As a rough guide, this is the check of our binding constants. Against 553 binding constants that were measured, or follow from measured constants, ωB97M-V's values with 12 outer waters were 2.5 powers of ten off on average (50% of their mean size), with a mean error of +1.8."], "members": [{"member": "Si", "note": "[SiF₃(OH)₂]⁻ + HF ⇌ [SiF₄(OH)(H₂O)]⁻.", "ωB97M-V": 3.7, "PBE0-D3(BJ)": 2.0, "r²SCAN-D4": 3.1}, {"member": "Ge", "note": "[GeF₃(OH)₂]⁻ + HF ⇌ [GeF₄(OH)(H₂O)]⁻.", "ωB97M-V": 5.6, "PBE0-D3(BJ)": 3.2, "r²SCAN-D4": 5.1, "CCSD(T)": 2.9}], "agreement": {"margin": 0.5, "all methods": {"on_each_member's_sign": {"agree": 2, "disagree": 0}, "on_each_pair's_order": {"agree": 1, "disagree": 0}}, "PBE0-D3(BJ) against ωB97M-V": {"on_each_member's_sign": {"agree": 2, "disagree": 0}, "on_each_pair's_order": {"agree": 1, "disagree": 0}, "mean_difference": -2.05, "mean_absolute_difference_as_percent_of_the_mean_size": 44.1, "mean_absolute_difference_in_changes_between_members_as_percent_of_their_mean_size": 36.8}, "r²SCAN-D4 against ωB97M-V": {"on_each_member's_sign": {"agree": 2, "disagree": 0}, "on_each_pair's_order": {"agree": 1, "disagree": 0}, "mean_difference": -0.55, "mean_absolute_difference_as_percent_of_the_mean_size": 11.8, "mean_absolute_difference_in_changes_between_members_as_percent_of_their_mean_size": 5.3}}}, {"quantity": "log₁₀ K of exchange, with no outer waters", "methods_and_checks": ["Single points in def2-TZVPD and SMD water, with any CCSD(T) in a local approximation (DLPNO) and near its basis limit, on B3LYP-D4's structures and vibrations of the lowest forms that a learned potential proposed, at 25 °C. Each species' form was chosen by ωB97M-V, allowing for outer waters, and so needn't be its lowest without them, or in another method. We found too few measured constants of this sort to check it. As a rough guide, this is the check of our binding constants. Against 553 binding constants that were measured, or follow from measured constants, ωB97M-V's values with no outer waters were 9.3 powers of ten off on average (185% of their mean size), with a mean error of +9.3."], "members": [{"member": "Si", "note": "[SiF₃(OH)₂]⁻ + HF ⇌ [SiF₄(OH)]⁻ + H₂O.", "ωB97M-V": 6.8, "PBE0-D3(BJ)": 6.7, "r²SCAN-D4": 7.2, "LC-ωPBE-D3(BJ)": 6.7, "CCSD(T)": 7.0}, {"member": "Ge", "note": "[GeF₃(OH)₂]⁻ + HF ⇌ [GeF₄(OH)(H₂O)]⁻.", "ωB97M-V": 3.9, "PBE0-D3(BJ)": 2.7, "r²SCAN-D4": 4.8, "LC-ωPBE-D3(BJ)": 2.9, "CCSD(T)": 1.2}], "agreement": {"margin": 0.5, "all methods": {"on_each_member's_sign": {"agree": 2, "disagree": 0}, "on_each_pair's_order": {"agree": 1, "disagree": 0}}, "PBE0-D3(BJ) against ωB97M-V": {"on_each_member's_sign": {"agree": 2, "disagree": 0}, "on_each_pair's_order": {"agree": 1, "disagree": 0}, "mean_difference": -0.65, "mean_absolute_difference_as_percent_of_the_mean_size": 12.1, "mean_absolute_difference_in_changes_between_members_as_percent_of_their_mean_size": 37.9}, "r²SCAN-D4 against ωB97M-V": {"on_each_member's_sign": {"agree": 2, "disagree": 0}, "on_each_pair's_order": {"agree": 1, "disagree": 0}, "mean_difference": 0.65, "mean_absolute_difference_as_percent_of_the_mean_size": 12.1, "mean_absolute_difference_in_changes_between_members_as_percent_of_their_mean_size": 17.2}, "LC-ωPBE-D3(BJ) against ωB97M-V": {"on_each_member's_sign": {"agree": 2, "disagree": 0}, "on_each_pair's_order": {"agree": 1, "disagree": 0}, "mean_difference": -0.55, "mean_absolute_difference_as_percent_of_the_mean_size": 10.3, "mean_absolute_difference_in_changes_between_members_as_percent_of_their_mean_size": 31.0}, "CCSD(T) against ωB97M-V": {"on_each_member's_sign": {"agree": 2, "disagree": 0}, "on_each_pair's_order": {"agree": 1, "disagree": 0}, "mean_difference": -1.25, "mean_absolute_difference_as_percent_of_the_mean_size": 27.1, "mean_absolute_difference_in_changes_between_members_as_percent_of_their_mean_size": 100.0}}}, {"quantity": "the product's shortest bond from the centre to that ligand, in Å", "methods_and_checks": ["B3LYP-D4 in C-PCM water, with no outer waters. Each species' form was chosen by ωB97M-V, allowing for outer waters, and so needn't be its lowest without them, or in another method."], "members": [{"member": "Si", "note": "In [SiF₄(OH)]⁻.", "B3LYP-D4": 1.641}, {"member": "Ge", "note": "In [GeF₄(OH)(H₂O)]⁻.", "B3LYP-D4": 1.812}]}]}